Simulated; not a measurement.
{"formula": "YGa4", "space_group": "Imma", "property": "orbital make-up of the electronic states", "method": {"name": "r²SCAN, with Löwdin's projections of the states", "program": "our DFT code", "known_error": "In our tests on 61 crystals, our DFT code and VASP agreed within 0.05 eV on a centre and 1 point on a share nine times in ten, but another choice of orbitals often changes a share by 10 to 60% of itself, and typically moves a centre by 0.1 eV, or by 0.3 for an early metal's d and 0.7 for a metal's p."}, "notes": ["Our DFT code projects the states on free atoms' orbitals, made orthogonal by Löwdin's method, and our own script averages over energy, so counts and shares are approximate.", "A shell's centre is the mean energy of the middle 80% of its filled states, over all its element's atoms, and its marks are the means around their 10% and 90% points. Its count includes its share of the bonds, so a formally empty shell has one too.", "Energies are from the Fermi level, and states are counted down to −17 eV. A shell may have gaps between its marks, so its centre is a mean and needn't be a level. Weight in a distant band can pull a mark far out, and the centre too.", "Densities of states are of both spins, and are converged to about 5%, except beside narrow peaks and in dips. Those at the Fermi level are averaged over about 0.1 eV, so beside a steep edge they take in its tail.", "The rest of the states lies in shells that aren't named, such as most elements' outer s, or in no orbital, as between the atoms. Most metals' empty p shells aren't projected on, so their neighbours' counts and shares take in part of that weight.", "The d shell of Y is wide enough to take in part of the neighbours' states, so its weight in the filled states and at the Fermi level can be too high."], "caution": "The crystal's structure or ground state is in some doubt; see the notes after the results.", "values": {"filled_shells": {"Y 4d": {"electrons_per_atom": 2.3, "centre_eV": -2.74, "lower_mark_eV": -6.9, "upper_mark_eV": -0.6}, "Ga 4s": {"electrons_per_atom": 1.1, "centre_eV": -6.22, "lower_mark_eV": -10.3, "upper_mark_eV": -1.9}, "Ga 4p": {"electrons_per_atom": 2.0, "centre_eV": -3.84, "lower_mark_eV": -8.9, "upper_mark_eV": -0.9}}, "states_at_the_fermi_level_per_eV_per_atom": 0.34, "mean_states_per_eV_per_atom_in_ranges_from_the_fermi_level": {"−1.5 to 0 eV": 0.35, "−0.3 to 0 eV": 0.31, "0 to 0.3 eV": 0.33, "0 to 1.5 eV": 0.38}, "shares_at_the_fermi_level_percent": {"Ga 4p": 54, "Y 4d": 23, "Ga 4s": 20, "the rest": 3}, "states_at_the_fermi_level_per_eV_per_atom_of_its_element": {"Y 4d": 0.39, "Ga 4s": 0.084, "Ga 4p": 0.23}}, "structure": {"cell": {"a": 4.439, "b": 6.281, "c": 13.428}, "sites": [["Y", "4e", 0, 0.25, 0.3851], ["Ga", "4a", 0, 0, 0], ["Ga", "4e", 0, 0.25, 0.6073], ["Ga", "8h", 0, 0.0423, 0.8016]], "relaxed_in": "r²SCAN", "starting_structure": "a calculated one from the Alexandria database"}, "ground_state": {"method": "r²SCAN", "program": "our DFT code", "energy_above_hull_meV_per_atom": 41, "magnetic_order": "none"}, "notes_on_the_results": {"notes": ["Within 1.5 eV of the Fermi level the density of states, per eV and atom and averaged over about 0.1 eV, is highest (0.55) at −1.40 eV. Within 1.5 eV of the Fermi level it is lowest (0.25) at −0.45 eV.", "The remaining notes are on the crystal's structure and ground state.", "Another structure of this formula, one built by analogy with a form of CaYGa₃, in space group P2_1/m, lies 39 meV per atom below the crystal."]}, "run_times": {"this_property": ["Our DFT code, r²SCAN single point with density of states (10 atoms, 9×9×9 k-mesh, 16×16×16 k-mesh for the density of states): 47 s on 16 vCPUs (AMD EPYC)."]}}